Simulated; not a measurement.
{"formula": "RhPtCu", "space_group": "P3m1", "property": "relaxed structure and formation energy", "method": {"name": "r²SCAN", "program": "dft", "known_error": "On alloys and other crystals with few anions or none in our tests, it missed measured formation enthalpies by 0.05 eV per atom and volumes by 1.5% on average. Its competing phases and elements may have used any of our builds. Put on one zero, their energies agreed within 0.13 meV per atom in nine of ten, but about one magnetic run in fifty ended in another state."}, "notes": ["A learned potential took the relaxation's first steps, and DFT finished it. No distortion of lower symmetry was looked for, except any that an order of spins or orbitals brings, so the crystal may be unstable against one.", "The values with spin–orbit coupling rest on a further run, with no atom moved and the spins started along c. All the others leave it out.", "The hull is built from a list of measured and predicted phases of these elements, in the same method. Most of those were relaxed by a learned potential and then loosely by DFT, which in a few left the potential's cell as it was.", "In our tests the cohesive energies of 22 transition metals missed by 0.4 eV per atom on average, and a compound carries its elements' errors in proportion.", "The states at the Fermi level are averaged over about 0.1 eV.", "A label such as Rh1 counts that element's sites, in the structure's order.", "The formation energy is relative to fcc Rh, fcc Pt and fcc Cu.", "Our list of phases has no other structure of this formula, so none was compared.", "The magnetic orders were compared without spin–orbit coupling, which is strong on Rh, and can change which is lowest."], "caution": "Some of these results are doubtful; see the notes after them.", "structure": {"cell": {"a": 2.701, "c": 13.037}, "sites": [["Rh", "1a", 0, 0, 0], ["Rh", "1b", "1/3", "2/3", 0.1645], ["Pt", "1c", "2/3", "1/3", 0.4914], ["Pt", "1c", "2/3", "1/3", 0.822], ["Cu", "1a", 0, 0, 0.326], ["Cu", "1a", 0, 0, 0.657]], "relaxed_in": "r²SCAN", "before_relaxation": {"source": "a calculated one from the Alexandria database", "space_group": "P3m1", "cell": {"a": 2.727, "c": 13.212}, "sites": [["Rh", "1a", 0, 0, 0], ["Rh", "1b", "1/3", "2/3", 0.1645], ["Pt", "1c", "2/3", "1/3", 0.4922], ["Pt", "1c", "2/3", "1/3", 0.8233], ["Cu", "1a", 0, 0, 0.3265], ["Cu", "1a", 0, 0, 0.658]]}}, "values": {"formation_energy_eV_per_atom": -0.052, "energy_above_hull_meV_per_atom": 70, "cohesive_energy_eV_per_atom": 5.06, "band_gap_eV": 0.0, "states_at_fermi_level_per_eV_per_atom": 0.92, "unenhanced_sommerfeld_coefficient_mJ_per_K2_per_mol_of_atoms": 2.17, "density_g_per_cm3": 14.58, "volume_Å3_per_atom": 13.72, "magnetic_order": "ferromagnetic", "kind_of_order_is_decided_in_this_method": false, "net_moment_μB_per_formula_unit": 0.5, "formation_energy_with_spin_orbit_eV_per_atom": -0.048, "band_gap_with_spin_orbit_eV": 0.0, "states_at_fermi_level_with_spin_orbit_per_eV_per_atom": 0.94, "dimensions_of_bonding": 3, "is_polar": true, "nearest_neighbours_Å": {"Rh–Cu": 2.62, "Rh–Rh": 2.65, "Pt–Cu": 2.66}, "neighbours": {"Rh1": "9 Rh (3 at 2.65 and 6 at 2.70 Å) and 3 Pt at 2.80 Å [cuboctahedron]", "Rh2": "3 Cu at 2.62 Å and 9 Rh (3 at 2.65 and 6 at 2.70 Å) [anticuboctahedron]", "Pt1": "6 Cu at 2.66 Å and 6 Pt at 2.70 Å [anticuboctahedron]", "Pt2": "3 Cu at 2.66 Å, 6 Pt at 2.70 Å and 3 Rh at 2.80 Å [anticuboctahedron]", "Cu1": "3 Rh at 2.62 Å, 3 Pt at 2.66 Å and 6 Cu at 2.70 Å [cuboctahedron]", "Cu2": "6 Pt at 2.66 Å and 6 Cu at 2.70 Å [anticuboctahedron]"}, "lowest_mixture_of_other_formulas": [{"formula": "PtCu", "space_group": "R-3m", "share_of_atoms": 0.667, "formation_energy_eV_per_atom": -0.184, "structure_is_from": "the Materials Project"}, {"formula": "Rh", "share_of_atoms": 0.333}], "energy_above_that_mixture_meV_per_atom": 70}, "notes_on_the_results": {"notes": ["The magnetic order is undecided, since the lowest states are too close to rank with confidence. DFT often gives a metal weak moments that the real one lacks, so this one's may not be real."]}, "run_times": {"relaxation_and_ground_state": ["The learned potential PET-MAD, first guess at the structure, which DFT may not use (6 atoms): 14 s on 4 vCPUs (AMD EPYC).", "r²SCAN single point, 10 runs: from 12 s (6 atoms, 441 k-points, light settings) to 49 s (6 atoms, 1,296 k-points, spin-polarised) on 4 vCPUs (AMD EPYC), summing to 5.1 min.", "r²SCAN single point, 3 runs (spin-polarised): from 24 s (12 atoms, 648 k-points) to 66 s (24 atoms, 144 k-points, light settings) on 16 vCPUs (AMD EPYC), summing to 2.2 min.", "r²SCAN relaxation, 4 runs (spin-polarised, 4 steps): from 14 s (6 atoms, 576 k-points) to 28 s (12 atoms, 648 k-points) on 16 vCPUs (AMD EPYC), summing to 85 s.", "r²SCAN single point (6 atoms, 441 k-points, spin-polarised, light settings): 63 s on 4 vCPUs (AMD EPYC).", "r²SCAN single point, 4 runs (12 atoms, spin-polarised, light settings): from 70 s (288 k-points) to 2.1 min (384 k-points) on 16 vCPUs (AMD EPYC), summing to 6.5 min.", "r²SCAN single point with band energies (6 atoms, 1,296 k-points, bands at 231 k-points, spin-polarised): 22 s on 16 vCPUs (AMD EPYC).", "r²SCAN single point with density of states (6 atoms, 324 k-points, 2,592-point k-mesh for the density of states, spin-polarised): 17 s on 16 vCPUs (AMD EPYC).", "r²SCAN+SOC single point with density of states (6 atoms, 324 k-points, 2,592-point k-mesh for the density of states): 47 s on 16 vCPUs (AMD EPYC).", "Together these used 3.5 vCPU-hours."]}}